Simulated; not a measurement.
{"formula": "CdAl4Sb4S", "space_group": "R3m", "property": "point defect", "of": {"defect": "F on S's site"}, "method": {"name": "r²SCAN+rVV10 supercell at one k-point, searched from several starting structures in PBEsol, corrected for its size, and set against HSE06's band edges", "program": "VASP 6.6.1, with our DFT code for the band edges and the permittivity, and pydefect 0.10.1 for the correction"}, "notes": ["Charges from +1 to −3 were calculated, in a supercell of 70 atoms whose images lie 11.4 Å apart. There, at one mean-value k-point, away from Γ, VASP relaxed 20 defect structures with PBEsol, and then, with r²SCAN+rVV10, the best at each charge that the defect held. A relaxation stops, often at its first step in the second functional, once it is predicted to gain under 4 meV more in the first or 8 meV in the second, and that gain is counted. One that runs out of steps may have up to 50 meV left. The size correction (after Kumagai and Oba) uses a static permittivity of 11.3.", "F₂ is taken as no richer than at 1000 K and 1 bar, and all else is at 0 K.", "Only the nearest neighbours are listed, so longer bonds may be left out.", "The remaining notes are on the crystal's structure and ground state.", "Without spin–orbit coupling, a narrow gap in r²SCAN+rVV10 of a compound of Sb, Te, Hg or Tl can be too wide as well as too narrow.", "With spin–orbit coupling a gap in r²SCAN+rVV10 is usually too narrow, so it needn't be nearer the real one than the gap without."], "values": {"host_band_gap_eV": 1.34, "stable_charges": [1, -1], "transition_levels": [{"charges": "+1/-1", "above_valence_band_eV": 0.79, "below_conduction_band_eV": 0.55}], "formation_energy_with_fermi_level_at_valence_band_top_eV": {"+1": 1.16, "0": 2.31, "-1": 2.74, "-2": 4.26, "-3": 6.01}, "formation_energy_with_fermi_level_in_mid_gap_eV": 1.83, "growth_for_these_energies": {"favours_the_defect": "most", "chemical_potentials_from_elements_at_0_K_eV": {"F": -5.11, "S": -1.89}, "in_equilibrium_with": ["the phases into which the crystal would decompose, in its place", "elemental Cd", "solid Al₂S₃ from the Materials Project", "solid AlSb from the Materials Project", "solid CdSb from the Materials Project", "solid AlF₃ from the Materials Project"]}, "capture_of_a_carrier": {"charge_before": 0, "captures": "electron", "zero_phonon_line_eV": 0.92, "relaxation_energy_eV": 0.93, "mean_phonon_energy_meV": 9, "huang_rhys_factor": 99.7, "classical_barrier_to_nonradiative_capture_eV": 0.0, "emission_peak_if_radiative_eV": null, "emission_width_at_300_K_eV": null}}, "structure": {"cell": {"a": 4.325, "c": 52.529}, "sites": [["Cd", "3a", 0, 0, 0], ["Al", "3a", 0, 0, 0.1961], ["Al", "3a", 0, 0, 0.3936], ["Al", "3a", 0, 0, 0.5973], ["Al", "3a", 0, 0, 0.7948], ["Sb", "3a", 0, 0, 0.1452], ["Sb", "3a", 0, 0, 0.5465], ["Sb", "3a", 0, 0, 0.744], ["Sb", "3a", 0, 0, 0.9475], ["S", "3a", 0, 0, 0.3504]], "relaxed_in": "r²SCAN+rVV10", "starting_structure": "a calculated one, made by putting other elements into a structure from the Materials Project or the Crystallography Open Database and relaxing it with the learned potential PET-OMat"}, "ground_state": {"method": "r²SCAN+rVV10", "program": "our DFT code", "energy_above_hull_meV_per_atom": 16, "magnetic_order": "none"}, "notes_on_the_results": {"notes": ["Aligned by the mean electrostatic potential, HSE06's valence-band top lies 0.20 eV below r²SCAN+rVV10's, and its conduction-band bottom 0.17 eV above r²SCAN+rVV10's, whose gap is 0.97 eV with the supercell's settings. These values leave out spin–orbit coupling, which narrows the ground state's gap by 0.20 eV. Unless it is said below, a deep level stays put while those edges move, so its depth changes by that edge's shift.", "The level (+1/−1) takes more than one electron at once (negative U), and there the charge 0 lies 0.37 eV higher.", "At a charge of +1, it has 1 Al at 1.72 Å, where S had 1 Al at 2.27 Å and 3 Cd at 2.65 Å (of which 3 Cd are now 3.21 to 3.34 Å away), and lies 0.5 Å off the site. At a charge of −1, it has 1 Al at 1.77 Å and 1 Cd at 2.31 Å, where S had 1 Al at 2.27 Å and 3 Cd at 2.65 Å (of which 2 Cd are now 3.15 to 3.26 Å away), and lies 1.4 Å off the site, and 2 Cd atoms have moved 0.7 Å towards the defect's site.", "At a charge of −3 it or the atoms near it can rearrange, but the best such structure that was found misses being stable by 0.58 eV where it comes nearest: it has 1 Al at 1.78 Å and 1 Cd at 2.24 Å, where S had 1 Al at 2.27 Å and 3 Cd at 2.65 Å (of which 2 Cd are now 3.35 Å away), and lies 1.6 Å off the site, and one Al atom has moved 1.0 Å towards the defect's site.", "These energies put the crystal 16 meV per atom above its competing phases of other formulas, which is within the functional's error, so it is taken as level with them, which narrows the chemical potentials' range or fixes them.", "At a charge of 0 the defect can capture an electron from the conduction-band bottom, which frees 0.92 eV. The atoms then move, by 12.4 amu^½ Å in mass-weighted distance, and give 0.93 eV to phonons, which is more than that, so it gives off no light. By the forces that set off that motion, the phonons' mean energy is 9 meV, and so the Huang–Rhys factor is 100. The two states' parabolas cross 0.00 eV up, which is the classical barrier to capture without light. Any error in HSE06's gap passes into these energies. This capture is at the level (0/−1), 0.43 eV above the valence-band top and 0.92 eV below the conduction-band bottom. That isn't among the levels above, since the state at a charge of 0 misses being stable by 0.37 eV where it comes nearest. In that state, with one unpaired electron and 38% of the atoms' spin on one Cd, it has 1 Al at 1.74 Å and 1 Cd at 2.78 Å, where S had 1 Al at 2.27 Å and 3 Cd at 2.65 Å (of which 2 Cd are now 2.86 to 2.89 Å away), and lies 0.7 Å off the site. Stiff modes rule the phonons' mean energy, so the Huang–Rhys factor is a lower bound. In our tests in GaN, this method's emission peaks were 0.15 to 0.9 eV too low."], "on_the_method": {"known_error": "Twenty donors' levels were 0.15 eV from measured ones on average, but the seven deeper than 0.1 eV were 0.4 off and the worst 1.4; formation energies were 0.5 eV off for Schottky and Frenkel pairs, nearly all in halides, and a like calculation of neutral oxygen vacancies was 0.8 eV off."}}, "run_times": {"this_property": ["Our DFT code, r²SCAN single point, 2 runs (10 atoms): 10 s (49 k-points) and 15 s (169 k-points) on 4 vCPUs (AMD EPYC).", "Our DFT code, r²SCAN single point with band energies, 2 runs (10 atoms, 49 k-points): 8 s (bands at 3 k-points) and 13 s (bands at 28 k-points) on 4 vCPUs (AMD EPYC).", "Our DFT code, HSE06 single point (10 atoms, 64 k-points): 55 s on 16 vCPUs (Intel Xeon).", "Our DFT code, r²SCAN single point with band energies (10 atoms, 100 k-points, bands at 4 k-points): 16 s on 4 vCPUs (Intel Xeon Platinum 8124M).", "Our DFT code, r²SCAN DFPT Γ-point phonons, permittivity and Born charges with their ground state (10 atoms, 100 k-points, 200-point k-mesh for the density and further k-points of its own for the field's response): 5.7 min on 4 vCPUs (Intel Xeon 6975P-C).", "pydefect, finite-size charge corrections, 23 runs: 1 to 5 s each on 4 vCPUs, summing to 64 s.", "Its runs, timed or not, include those on the perfect crystal, and any on an element, but not those behind its hull of competing phases."]}}